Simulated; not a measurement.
{"formula": "Ba2HfTiS6", "space_group": "Fm-3m", "property": "phonon spectrum", "method": {"name": "harmonic phonons by finite displacements in r²SCAN", "program": "Our DFT code for the forces and phonopy 4.13 for the interpolation, with our own scripts for the force constants and sums", "known_error": "In our tests of r²SCAN, 11 of 136 crystals with a measured structure had an imaginary mode, and in 7 crystals whose lowest mode was at 20i to 73i cm⁻¹, VASP's lay within 9 cm⁻¹ of it."}, "notes": ["The force constants are from frozen waves at 3 distinct wavevectors, on a superlattice that is at least 13 Å across.", "The LO–TO splitting is from Born charges and ε∞ found by perturbation theory in our DFT code with r²SCAN.", "The zone's boundary is listed only where a wave doubles the cell.", "The dispersion's lines are in the reciprocal axes of the conventional cell, and run from Γ up to the wave that doubles the primitive cell. A point with * is interpolated, which is least sure for the lowest branches, and can make a real mode imaginary. At ζ = 0 the longitudinal modes have their shift for that direction.", "A negative frequency is an imaginary one.", "The values leave out spin–orbit coupling."], "caution": "Some of these results are doubtful; see the notes after them.", "structure": {"cell": {"a": 9.811}, "sites": [["Ba", "8c", 0.25, 0.25, 0.25], ["Hf", "4a", 0, 0, 0], ["Ti", "4b", 0.5, 0.5, 0.5], ["S", "24e", 0.2545, 0, 0]], "relaxed_in": "r²SCAN", "starting_structure": "a calculated one from the Open Quantum Materials Database"}, "values": {"has_imaginary_modes": true, "most_imaginary_frequency_cm-1": -87, "most_imaginary_at": "Γ", "highest_frequency_cm-1": 453, "optical_frequencies_at_gamma_cm-1": [-87, -87, -87, -55, -55, -55, 60, 60, 60, 65, 65, 65, 101, 101, 101, 209, 209, 209, 220, 220, 227, 227, 227, 312, 312, 312, 453], "frequencies_at_zone_boundary_cm-1": {"X": [-69, -21, -21, 35, 51, 51, 54, 55, 55, 81, 81, 84, 137, 137, 138, 144, 144, 150, 162, 162, 222, 232, 232, 245, 266, 299, 306, 306, 407, 432], "L": [39, 39, 52, 52, 54, 57, 58, 58, 58, 63, 63, 64, 112, 112, 126, 156, 156, 174, 178, 178, 184, 184, 211, 249, 297, 297, 308, 308, 426, 448]}, "dispersion_cm-1": {"(ζ, 0, 0)": {"ζ = 0": [-87, -87, -87, -55, -55, 0, 0, 0, 56, 60, 60, 60, 65, 65, 101, 101, 101, 185, 209, 209, 209, 220, 220, 227, 227, 247, 312, 312, 407, 453], "ζ = 1/2*": [-78, -30, -30, 40, 40, 45, 45, 57, 58, 58, 65, 75, 75, 103, 121, 124, 124, 152, 191, 191, 216, 233, 234, 234, 248, 268, 313, 313, 411, 447], "ζ = 1": [-69, -21, -21, 35, 51, 51, 54, 55, 55, 81, 81, 84, 137, 137, 138, 144, 144, 150, 162, 162, 222, 232, 232, 245, 266, 299, 306, 306, 407, 432]}, "(ζ, ζ, 0)": {"ζ = 0": [-87, -87, -87, -55, -55, 0, 0, 0, 56, 60, 60, 60, 65, 65, 101, 101, 101, 185, 209, 209, 209, 220, 220, 227, 227, 247, 312, 312, 407, 453], "ζ = 1/2*": [31, 31, 39, 49, 54, 54, 55, 58, 61, 62, 64, 107, 108, 112, 121, 131, 144, 160, 169, 191, 191, 198, 236, 242, 279, 289, 309, 314, 421, 443], "ζ = 1": [-69, -21, -21, 35, 51, 51, 54, 55, 55, 81, 81, 84, 137, 137, 138, 144, 144, 150, 162, 162, 222, 232, 232, 245, 266, 299, 306, 306, 407, 432]}, "(ζ, ζ, ζ)": {"ζ = 0": [-87, -87, -87, -55, -55, 0, 0, 0, 56, 60, 60, 60, 65, 65, 101, 101, 101, 185, 209, 209, 209, 220, 220, 227, 227, 247, 312, 312, 407, 453], "ζ = 1/4*": [-61, -55, -55, 32, 32, 40, 40, 51, 58, 58, 59, 75, 75, 86, 93, 130, 130, 182, 196, 196, 209, 211, 211, 249, 255, 255, 315, 315, 415, 452], "ζ = 1/2": [39, 39, 52, 52, 54, 57, 58, 58, 58, 63, 63, 64, 112, 112, 126, 156, 156, 174, 178, 178, 184, 184, 211, 249, 297, 297, 308, 308, 426, 448]}}, "density_of_states": {"bin_width_cm-1": 25, "percent_of_modes": [1, 8, 20, 9, 8, 5, 7, 7, 5, 7, 2, 4, 7, 0, 0, 0, 3, 3, 0], "percent_imaginary": 4.0}, "mean_frequency_cm-1": null, "zero_point_energy_meV_per_atom": null, "vibrational_entropy_J_per_K_mol_atoms": null, "isochoric_heat_capacity_J_per_K_mol_atoms": null}, "ground_state": {"method": "r²SCAN", "program": "our DFT code", "energy_above_hull_meV_per_atom": 45, "magnetic_order": "none"}, "notes_on_the_results": {"notes": ["There are imaginary modes at 2 of the 3 wavevectors that were calculated. The lowest calculated mode is 87i cm⁻¹ at Γ. It has 100% of its kinetic energy on S. S moves furthest. So the crystal would distort at 0 K, unless zero-point motion prevents it. Heat can make such a structure stable, which harmonic phonons can't show.", "The optical frequencies at Γ are without the shift of the longitudinal modes, which takes none above the highest.", "The sums over the modes don't count as values, since they need every mode to be real. With every imaginary mode, which is 4.0% of all, taken as a real one of the same size, the sums over the zone give a mean frequency of 158 cm⁻¹, a zero-point energy of 29.3 meV per atom, and at 298 K an entropy of 39.5 and a heat capacity of 23.3 J/(K·mol of atoms). The lowest gap in the spectrum runs from 315 to 407 cm⁻¹.", "The remaining notes are on the crystal's structure and ground state.", "In r²SCAN, a gap as narrow as this crystal's is often half the real one, or less."]}, "run_times": {"this_property": ["Our DFT code, r²SCAN single point (10 atoms, 6×6×6 k-mesh): 7 s on 4 vCPUs (AMD EPYC).", "Our DFT code, r²SCAN single point, 12 runs: from 17 s (10 atoms, 6×6×6 k-mesh) to 68 s (20 atoms, 108 k-points) on 16 vCPUs, summing to 7.0 min.", "Our DFT code, r²SCAN DFPT permittivity and Born charges with their ground state (10 atoms, 6×6×6 k-mesh, 16×16×16 k-mesh for the density and further k-points of its own for the field's response): 68 s on 16 vCPUs (Intel Xeon).", "phonopy, phonon spectrum and thermal properties from given force constants (10 atoms): 2 s on 4 vCPUs (AMD EPYC).", "phonopy, phonon density of states from given force constants (10 atoms): 2 s on 4 vCPUs (AMD EPYC).", "phonopy, phonon dispersion from given force constants (10 atoms): 1 s on 4 vCPUs (AMD EPYC).", "Together these used 2.2 vCPU-hours."]}}